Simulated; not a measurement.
{"step": "Al(N(CH3)2)2(CH3)* → Al(N(CH3)2)2* + CH3*", "face": "Al₃Ta(110)", "about": "Part of a network of reactions for the thermal atomic layer deposition of Al3Ta on itself. The slab was cut from the crystal at rev-vdW-DF2's lattice (a = 3.846, c = 8.550 Å), and is 8.1 Å thick, with its lowest 57% of atoms held and Al outermost. In rev-vdW-DF2 it had the lowest surface energy of 23 endings of 9 low-index faces that aren't polar, each in its smallest cell, at chemical potentials midway between those of the film's equilibria with its two neighbouring solids. In rev-vdW-DF2's tests of this slab with Cl, CO and an adatom, a finer k-mesh than the energies' moved an energy of adsorption by up to 0.01 eV (0.7%), a wider cell (where the site was the same) by 0.01 eV (0.6%), and more held layers by 0.04 eV (2.3%), where the percentages are of those energies' mean size.", "method": "Plane-wave PAW DFT in our DFT code. rev-vdW-DF2 made the structures and vibrations, from starts that learned potentials proposed, and r²SCAN+rVV10, optB88-vdW and RPBE are single points on those structures. optB88-vdW is close kin to rev-vdW-DF2, so their agreement shows little, and RPBE has no dispersion, so it binds large fragments too weakly. A star marks what is adsorbed. Each fragment is alone in its cell on a clean face, where a film that grows is crowded and rough. Energies are electronic, with no zero-point energy unless they say so. The slab is Al66Ta18, with its lowest 48 atoms held, in a cell of 1.40 nm² by 25 Å, with a dipole correction. Its k-mesh is 2×2 shifted for structures and 3×3 for energies, which are extrapolated from a Gaussian smearing of 0.2 eV. Each energy had a search for lower electronic states. rev-vdW-DF2's also tested for a magnet, and the other methods have spin only where it found one. Wavenumbers are with the slab held still, so by the reduced mass the stretch of a bond to one of its atoms is too low, by up to about half where that atom is much the lighter. Reactants and products are each at their lowest found, and apart, from runs that aren't among those timed here. Free molecules and solids were relaxed in rev-vdW-DF2 too, in cells and meshes of their own, and each method has one cutoff for them and the slab. Atoms count as bonded within 1.22 times the sum of their covalent radii plus 0.1 Å, and hollows of different stacking aren't told apart.", "search": "The learned potential PET-MAD began 18 scans and 40 guesses with the bonds half made, and refined the lowest, which it also tried at 24 other places. Another learned potential climbed from 32 copies of the lowest tops. DFT tried 4 of the lowest paths, and a lower one may exist. Moves between sites and conformers are taken to be faster than the step. One calculator jumped between all these structures, which is the likely cause of any warning on its trajectory's energy.", "known_errors": ["Against 15 barriers of small molecules on Ru, Rh, Ir and NiAl, derived from measurements (three are those of functionals that match molecular beams, one of them RPBE), the mean absolute error was 0.41 eV (46% of the mean size) in rev-vdW-DF2, 0.50 (55%) in r²SCAN+rVV10, 0.35 (39%) in optB88-vdW and 0.16 (18%) in RPBE. On average rev-vdW-DF2 put the 7 from the gas 0.56 eV (77%) too low, the 5 splittings on the surface 0.29 eV (31%) too low and the 3 recombinations 0.28 eV (22%) too high. In rev-vdW-DF2, 29 differences between them of over 0.2 eV (0.87 on average) were 58% off, and 86% had the right sign. So rev-vdW-DF2 missed our pass mark (0.2 eV and 25%, with differences under 50% off and 85% right in sign). RPBE met it. Trends between faces are barely tested. No measured case had a halogen, a precursor or a large ligand, or was on Mo or a silicide.", "In all 26 whole reactions that were checked against tabulated enthalpies (of metal halides, carbonyls and RuO₄), all four methods put the way from the gaseous precursor to the film too far uphill, by a mean 1.6 to 1.9 eV a molecule (47% to 57% of the mean size). Their spread doesn't show this error, and how it's shared among the steps is unknown.", "A random 162 steps were searched again on PET-MAD alone, about three times as hard and from another seed. In rev-vdW-DF2 its top was over 0.1 eV lower (about 14% of a typical barrier) in 24, and that much higher in 11. Only 10 of the lower ones were converged saddles that lead to the products, and those were at most 0.5 eV lower.", "As a test of the program alone, VASP made r²SCAN+rVV10 single points on the same structures for 1099 steps of smaller fragments without spin. Its barriers differed from our DFT code's by a mean 0.004 eV (0.6% of their mean size), and by at most 0.03."], "outcome": "The top is a saddle that was converged on DFT's forces, with a negative curvature along its mode. DFT relaxations from its two sides gave the structures before and after it. Those could stop at 0.05 eV/Å, so either may be a shelf and no true minimum.", "top_above_the_reactants_eV": {"rev-vdW-DF2": 1.11, "r²SCAN+rVV10": 1.18, "optB88-vdW": 1.18, "RPBE": 1.02, "range": "0.16 eV, 14% of their mean size (0.07 eV without RPBE)"}, "top_above_the_free_molecule_eV": {"rev-vdW-DF2": -1.76, "r²SCAN+rVV10": -1.92, "optB88-vdW": -1.72, "RPBE": -0.3, "range": "1.62 eV, 114% of their mean size (0.20 eV without RPBE)", "signs": "agree"}, "reaction_energy_eV": {"rev-vdW-DF2": 0.63, "r²SCAN+rVV10": 0.76, "optB88-vdW": 0.67, "RPBE": 0.38, "range": "0.38 eV, 62% of their mean size (0.13 eV without RPBE)", "signs": "agree"}, "rates": {"about": "By transition-state theory, at kT/h over the highest in free energy of the top and the two sides, with no tunnelling, diffusion or count of equivalent paths. Where two fragments meet, a constant is per site, and is to be multiplied by both coverages. The adsorbate's atoms vibrate harmonically on a rigid slab, with imaginary modes and those under 50 cm⁻¹ raised to that, which understates the entropy of what is loosely bound.", "°C": [200, 300, 400], "forward": {"rev-vdW-DF2_zero_point_change_to_the_top_eV": -0.07, "rev-vdW-DF2_prefactor_over_the_top_at_300_°C_per_s": "1.6e+13", "log10_rate_constant_per_s": {"rev-vdW-DF2": [2.0, 4.0, 5.4], "r²SCAN+rVV10": [1.3, 3.4, 4.9], "optB88-vdW": [1.3, 3.4, 4.9], "RPBE": [2.9, 4.8, 6.1], "range": [1.6, 1.4, 1.2], "range_without_RPBE": [0.7, 0.6, 0.5]}}, "backward": {"rev-vdW-DF2_zero_point_change_to_the_top_eV": -0.01, "rev-vdW-DF2_prefactor_over_the_top_at_300_°C_per_s": "4.6e+11", "log10_rate_constant_per_s": {"rev-vdW-DF2": [6.7, 7.6, 8.2], "r²SCAN+rVV10": [7.3, 8.1, 8.6], "optB88-vdW": [6.4, 7.3, 8.0], "RPBE": [5.0, 6.2, 7.0], "range": [2.3, 1.9, 1.6], "range_without_RPBE": [0.9, 0.8, 0.6]}}, "from_the_gas": {"about": "Of an ideal gas that is trapped at every collision, and then either leaves or takes this step, on 15 sites a nm².", "collisions_per_site_and_s_at_10_Pa": [7100.0, 6400.0, 5900.0], "log10_chance_per_collision": {"rev-vdW-DF2": [0.0, 0.0, 0.0], "r²SCAN+rVV10": [0.0, 0.0, 0.0], "optB88-vdW": [0.0, 0.0, 0.0], "RPBE": [-4.2, -4.6, -4.9], "range": [4.2, 4.6, 4.9], "range_without_RPBE": [0.0, 0.0, 0.0]}}}, "in_rev-vdW-DF2": {"apart": {"Al(N(CH3)2)2(CH3)*": "Al to 2 Al and 1 Ta; N to 1 Al (×2)", "Al(N(CH3)2)2*": "Al to 4 Al and 1 Ta; N to 1 Al (×2)", "CH3*": "C to 1 Al"}, "along_the_path": {"before": {"eV_against_the_top_on_the_structures_mesh": -0.72, "parting_Al1–C2_Å": 2.04, "bonded": "Al to 3 Al and 1 Ta; N to 1 Al (×2)"}, "top": {"eV_against_the_top_on_the_structures_mesh": 0.0, "parting_Al1–C2_Å": 3.77, "bonded": "Al to 4 Al and 1 Ta; C to 2 Al; N to 1 Al (×2)"}, "after": {"eV_against_the_top_on_the_structures_mesh": -0.6, "parting_Al1–C2_Å": 4.97, "bonded": "Al to 4 Al and 1 Ta; C to 1 Al; N to 1 Al (×2)"}}, "at_the_top": {"bonds_to_the_slab_Å": {"Al1–Ta(s)": [2.58], "Al1–Al(s)": [2.77, 2.79, 2.89, 2.96], "C2–Al(s)": [2.18, 2.37], "N10–Al(s)": [2.16], "N19–Al(s)": [2.14]}, "own_bonds_Å": {"Al1–N10": 1.95, "C6–N10": 1.48, "N10–C11": 1.48, "Al1–N19": 1.96, "C15–N19": 1.48, "N19–C20": 1.48}, "bader_charge_e": "not given, as its basins were doubtful", "work_function_eV": {"clean": 4.01, "with_it": 3.09}, "d_band_centre_of_the_bonded_atoms_when_clean_eV": 0.47, "largest_move_of_a_slab_atom_Å": 0.2, "wavenumbers_cm-1": "149i 77 78 92 103 118 137 169 177 189 196 201 227 231 242 263 279 301 333 347 372 394 414 419 503 538 607 885 887 1017 1018 1072 1075 1091 1093 1133 1135 1165 1202 1204 1358 1372 1382 1383 1407 1410 1412 1419 1431 1437 1439 1443 1452 1455 2829 2879 2883 2889 2894 2927 2930 2938 2945 2946 2956 2969 3008 3021 3028", "structure_Å": "Al1 0.00 0.00 1.30; C2 -2.90 2.33 1.90; H3 -2.77 1.50 2.61; H4 -3.86 2.83 2.17; H5 -2.19 3.14 2.14; C6 2.42 0.72 2.72; H7 2.23 0.23 3.69; H8 3.17 1.51 2.87; H9 2.84 -0.02 2.02; N10 1.17 1.30 2.17; C11 0.64 2.28 3.13; H12 -0.27 2.75 2.74; H13 1.38 3.07 3.31; H14 0.40 1.80 4.11; C15 -2.30 -1.12 2.86; H16 -2.12 -0.61 3.83; H17 -2.85 -2.06 3.08; H18 -2.95 -0.49 2.24; N19 -1.04 -1.42 2.16; C20 -0.27 -2.38 2.98; H21 -0.07 -1.96 3.99; H22 0.70 -2.61 2.51; H23 -0.82 -3.32 3.10; Ta(s) -0.02 0.06 -1.28; Al(s) 1.41 -2.10 -0.08; Al(s) -1.46 2.23 0.02; Al(s) -1.39 -2.11 0.17; Al(s) 1.40 2.15 0.20; Al(s) -4.06 2.18 0.06"}}, "notes": ["No barrier was sought between the gas and its adsorbed state."], "run_times": ["a search for a fragment's poses with the learned potential PET-MAD (107 atoms): 814 s on 16 vCPUs (AMD EPYC).", "a search for a step's saddles with the learned potential PET-MAD (107 atoms): 2,075 s on 16 vCPUs (Intel Xeon).", "rev-vdW-DF2 search for a saddle and its ends in our DFT code, with the learned potential PET-MAD choosing the steps, 2 runs (107 atoms): 774 to 1,185 s each on 16 vCPUs (AMD EPYC, Intel Xeon).", "rev-vdW-DF2 relaxation of a slab in our DFT code (84 atoms): 35 s on 16 vCPUs (AMD EPYC).", "rev-vdW-DF2 single point on a slab in our DFT code, with a search for lower electronic states, 3 runs (84 to 107 atoms): 18 to 319 s each on 16 vCPUs (AMD EPYC, Intel Xeon).", "r²SCAN+rVV10 single point on a slab in our DFT code, with a search for lower electronic states, 2 runs (84 to 107 atoms): 126 to 145 s each on 16 vCPUs (AMD EPYC).", "optB88-vdW single point on a slab in our DFT code, with a search for lower electronic states, 2 runs (84 to 107 atoms): 29 to 63 s each on 16 vCPUs (AMD EPYC).", "RPBE single point on a slab in our DFT code, with a search for lower electronic states, 2 runs (84 to 107 atoms): 28 to 69 s each on 16 vCPUs (AMD EPYC, Intel Xeon).", "searches for saddles and their ends with a learned potential, and not DFT (107 atoms): 67 s on one shared H100.", "rev-vdW-DF2 force constants of an adsorbate by finite differences in our DFT code, 4 runs (107 atoms): 459 to 1,260 s each on 16 vCPUs (AMD EPYC, Intel Xeon)."]}